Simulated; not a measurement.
{"formula": "Ca2ZnGe2O7", "space_group": "P-42_1m", "property": "Raman spectrum", "method": {"name": "harmonic modes at Γ, from force constants, Born charges and Raman tensors by perturbation theory in r²SCAN, with Placzek's formula for a powder's areas at 532 nm and 300 K, off resonance", "program": "The DFT code, with our own scripts for the modes, their symmetries and their areas", "known_error": "In our tests on 40 insulators, half of 110 measured Raman lines were met within 1.4%, and nine in ten within 7%; none of those crystals had an imaginary mode at Γ."}, "notes": ["Strongest means of largest area. Widths aren't calculated, and a narrow line may stand taller.", "Only a few kinds of bond are examined in naming a mode's motion, so it may also stretch others.", "The remaining notes are on the crystal's structure and ground state.", "The gap in r²SCAN is typically 20 to 30% too narrow, by our tests."], "caution": "Some of these results are doubtful; see the notes after them.", "structure": {"cell": {"a": 7.959, "c": 5.155}, "sites": [["Ca", "4e", 0.1661, 0.6661, 0.4917], ["Zn", "2a", 0, 0, 0], ["Ge", "4e", 0.3549, 0.8549, 0.0568], ["O", "2c", 0, 0.5, 0.7985], ["O", "4e", 0.3604, 0.8604, 0.7234], ["O", "8f", 0.0864, 0.1732, 0.7747]], "relaxed_in": "r²SCAN", "starting_structure": "a measured one from the Crystallography Open Database"}, "values": {"lines_allowed_by_symmetry": 45, "strongest_line_cm-1": null, "strongest_line_percent_of_area": null, "strongest_line_efficiency_1e-9_per_cm_per_sr": null, "total_efficiency_1e-9_per_cm_per_sr": null, "lines": [{"frequency_cm-1": 37, "symmetry": "E", "area_percent_of_strongest": null, "kinetic_energy_and_motion": "O 60%, Ca 18%"}, {"frequency_cm-1": 46, "symmetry": "B1", "area_percent_of_strongest": null, "kinetic_energy_and_motion": "Ca 73%, Zn 18%"}, {"frequency_cm-1": 95, "symmetry": "E", "area_percent_of_strongest": null, "kinetic_energy_and_motion": "Ge 38%, O 24%, Ca 23%"}, {"frequency_cm-1": 119, "symmetry": "A1", "area_percent_of_strongest": null, "kinetic_energy_and_motion": "Ca 85%"}, {"frequency_cm-1": 120, "symmetry": "E", "area_percent_of_strongest": null, "kinetic_energy_and_motion": "Ca 50%, Ge 25%, O 18%"}, {"frequency_cm-1": 121, "symmetry": "B1", "area_percent_of_strongest": null, "kinetic_energy_and_motion": "Ge 35%, Zn 33%, O 26%"}, {"frequency_cm-1": 124, "symmetry": "E", "area_percent_of_strongest": null, "kinetic_energy_and_motion": "O 63%, Ge 24%"}, {"frequency_cm-1": 140, "symmetry": "B1", "area_percent_of_strongest": null, "kinetic_energy_and_motion": "O 35%, Zn 29%, Ca 19%"}, {"frequency_cm-1": 141, "symmetry": "E", "area_percent_of_strongest": null, "kinetic_energy_and_motion": "Ca 77%, Zn 15%"}, {"frequency_cm-1": 147, "symmetry": "A1", "area_percent_of_strongest": null, "kinetic_energy_and_motion": "Ge 56%, O 36%; shifts Ge₂O₇ groups"}, {"frequency_cm-1": 149, "symmetry": "B2", "area_percent_of_strongest": null, "kinetic_energy_and_motion": "Zn 66%"}, {"frequency_cm-1": 178, "symmetry": "A1", "area_percent_of_strongest": null, "kinetic_energy_and_motion": "Ge 46%, O 32%, Ca 23%; bends Ge₂O₇ groups"}, {"frequency_cm-1": 182, "symmetry": "B2", "area_percent_of_strongest": null, "kinetic_energy_and_motion": "Ca 57%, O 29%"}, {"frequency_cm-1": 184, "symmetry": "E", "area_percent_of_strongest": null, "kinetic_energy_and_motion": "O 42%, Zn 39%"}, {"frequency_cm-1": 207, "symmetry": "B1", "area_percent_of_strongest": null, "kinetic_energy_and_motion": "O 97%; bends Ge₂O₇ groups"}, {"frequency_cm-1": 214, "symmetry": "E", "area_percent_of_strongest": null, "kinetic_energy_and_motion": "O 40%, Ge 29%, Zn 25%; bends Ge₂O₇ groups"}, {"frequency_cm-1": 226, "symmetry": "B2", "area_percent_of_strongest": null, "kinetic_energy_and_motion": "Ge 48%, O 33%, Ca 18%; bends Ge₂O₇ groups"}, {"frequency_cm-1": 226, "symmetry": "E", "area_percent_of_strongest": null, "kinetic_energy_and_motion": "O 57%, Zn 28%"}, {"frequency_cm-1": 242, "symmetry": "A1", "area_percent_of_strongest": null, "kinetic_energy_and_motion": "Ca 56%, O 40%"}, {"frequency_cm-1": 246, "symmetry": "B2", "area_percent_of_strongest": null, "kinetic_energy_and_motion": "O 56%, Ca 39%"}, {"frequency_cm-1": 256, "symmetry": "E", "area_percent_of_strongest": null, "kinetic_energy_and_motion": "Ca 53%, O 38%"}, {"frequency_cm-1": 266, "symmetry": "A1", "area_percent_of_strongest": null, "kinetic_energy_and_motion": "O 79%, Ca 20%; bends Ge₂O₇ groups"}, {"frequency_cm-1": 283, "symmetry": "E", "area_percent_of_strongest": null, "kinetic_energy_and_motion": "O 45%, Ca 26%, Ge 19%; bends Ge₂O₇ groups"}, {"frequency_cm-1": 301, "symmetry": "B2", "area_percent_of_strongest": null, "kinetic_energy_and_motion": "Ca 44%, O 38%, Ge 18%"}, {"frequency_cm-1": 301, "symmetry": "B1", "area_percent_of_strongest": null, "kinetic_energy_and_motion": "O 69%, Ge 30%; bends Ge₂O₇ groups"}, {"frequency_cm-1": 307, "symmetry": "E", "area_percent_of_strongest": null, "kinetic_energy_and_motion": "O 79%, Ge 17%; bends Ge₂O₇ groups"}, {"frequency_cm-1": 363, "symmetry": "A1", "area_percent_of_strongest": null, "kinetic_energy_and_motion": "O 59%, Ge 33%; bends Ge₂O₇ groups"}, {"frequency_cm-1": 409, "symmetry": "E", "area_percent_of_strongest": null, "kinetic_energy_and_motion": "O 86%; bends Ge₂O₇ groups"}, {"frequency_cm-1": 416, "symmetry": "B2", "area_percent_of_strongest": null, "kinetic_energy_and_motion": "O 79%; bends Ge₂O₇ groups"}, {"frequency_cm-1": 449, "symmetry": "B1", "area_percent_of_strongest": null, "kinetic_energy_and_motion": "O 78%, Zn 18%; bends Ge₂O₇ groups"}, {"frequency_cm-1": 469, "symmetry": "E", "area_percent_of_strongest": null, "kinetic_energy_and_motion": "O 83%; stretches Zn–O"}, {"frequency_cm-1": 492, "symmetry": "A1", "area_percent_of_strongest": null, "kinetic_energy_and_motion": "O 79%, Ge 21%; stretches Ge–O symmetrically"}, {"frequency_cm-1": 507, "symmetry": "B2", "area_percent_of_strongest": null, "kinetic_energy_and_motion": "O 71%, Ge 26%; stretches Ge–O symmetrically"}, {"frequency_cm-1": 524, "symmetry": "E", "area_percent_of_strongest": null, "kinetic_energy_and_motion": "O 82%; bends Ge₂O₇ groups"}, {"frequency_cm-1": 526, "symmetry": "B2", "area_percent_of_strongest": null, "kinetic_energy_and_motion": "O 77%, Ge 16%; bends Ge₂O₇ groups"}, {"frequency_cm-1": 542, "symmetry": "A1", "area_percent_of_strongest": null, "kinetic_energy_and_motion": "O 85%; bends Ge₂O₇ groups"}, {"frequency_cm-1": 722, "symmetry": "E", "area_percent_of_strongest": null, "kinetic_energy_and_motion": "O 86%; stretches Ge–O"}, {"frequency_cm-1": 723, "symmetry": "E", "area_percent_of_strongest": null, "kinetic_energy_and_motion": "O 89%; stretches Ge–O"}, {"frequency_cm-1": 743, "symmetry": "B1", "area_percent_of_strongest": null, "kinetic_energy_and_motion": "O 85%; stretches Ge–O antisymmetrically"}, {"frequency_cm-1": 772, "symmetry": "B2", "area_percent_of_strongest": null, "kinetic_energy_and_motion": "O 92%; stretches Ge–O"}, {"frequency_cm-1": 774, "symmetry": "A1", "area_percent_of_strongest": null, "kinetic_energy_and_motion": "O 93%; stretches Ge–O"}, {"frequency_cm-1": 778, "symmetry": "E", "area_percent_of_strongest": null, "kinetic_energy_and_motion": "O 83%, Ge 17%; stretches Ge–O antisymmetrically"}, {"frequency_cm-1": 806, "symmetry": "B2", "area_percent_of_strongest": null, "kinetic_energy_and_motion": "O 83%, Ge 16%; stretches Ge–O antisymmetrically"}, {"frequency_cm-1": 811, "symmetry": "A1", "area_percent_of_strongest": null, "kinetic_energy_and_motion": "O 85%; stretches Ge–O antisymmetrically"}, {"frequency_cm-1": 858, "symmetry": "E", "area_percent_of_strongest": null, "kinetic_energy_and_motion": "O 94%; stretches Ge–O antisymmetrically"}], "optical_modes_by_where_symmetry_allows_them": {"Raman": "10A1 + 7B1", "Raman and infrared": "10B2 + 18E", "neither Raman nor infrared": "6A2"}, "mean_electronic_permittivity": 3.13}, "ground_state": {"method": "r²SCAN", "program": "dft", "energy_above_hull_meV_per_atom": 29, "magnetic_order": "none"}, "notes_on_the_results": {"notes": ["Its lines under 50 cm⁻¹ aren't counted among the strongest, in the shares or in the efficiencies. They lie close to the laser's own line, and their areas go nearly as the inverse square of an unsure frequency. As calculated, and in percent of the strongest line above 50 cm⁻¹, those areas are 6 at 37 and 17 at 46 cm⁻¹.", "By the unsettled areas, the line of largest area above 50 cm⁻¹, at 774 cm⁻¹ and of symmetry A1, has an efficiency of 110 × 10⁻⁹ per cm and steradian, and 38% of the area of all the transverse lines above 50 cm⁻¹. Together, they have 293 × 10⁻⁹ per cm and steradian.", "No strongest line or area counts as a value, since the structure is unstable as calculated.", "In the vibration at 774 cm⁻¹, with the largest move of an atom taken as 0.1 Å, the first-order changes of length include −0.01 to +0.11 Å for Ge–O (1.72 to 1.80 Å long, and changing most at 1.72), −0.02 Å for Zn–O (1.93 Å long) and −0.05 to 0.00 Å for Ca–O (2.40 to 2.79 Å long, and changing most at 2.49).", "For the three strongest lines above 50 cm⁻¹ by the unsettled areas, the sites with at least 15% of the kinetic energy are: O2 (68%) and O3 (25%) in the A1 line at 774 cm⁻¹; O3 (65%) and O1 (19%) in the A1 line at 542 cm⁻¹; Ge (38%), Ca (23%), O3 (18%) and Zn (15%) in the E line at 95 cm⁻¹. An element's sites are numbered in the structure's order.", "An imaginary frequency means that in r²SCAN the crystal would distort along that vibration. Moving the atoms along the vibration at 71i cm⁻¹ would lower the space group to P-4.", "Polar modes are given at their transverse frequencies, with only the Raman area that is scattered within about 15 cm⁻¹ of those. Their longitudinal and oblique waves scatter at other frequencies, up to 868 cm⁻¹, and are left out of the lines, the total and the shares.", "An imaginary mode, A2 at 71i cm⁻¹, isn't Raman-active, and so isn't among the lines.", "Its harmonic spectrum, by frozen waves, has a mode of 76i cm⁻¹ at X, so the crystal may distort at 0 K, and all of this is for the undistorted structure."]}, "run_times": {"this_property": ["r²SCAN DFPT Γ-point phonons, permittivity and Born charges with their ground state (24 atoms, 24 k-points, further k-points of its own for the field's response): 64 s on 16 vCPUs (AMD EPYC).", "r²SCAN DFPT Raman tensors and χ⁽²⁾ with their ground state (24 atoms, 12 k-points, 45-point k-mesh for the density and further k-points of its own for the field's response): 2.3 min on 16 vCPUs (AMD EPYC).", "Together these used 54 vCPU-minutes."]}}